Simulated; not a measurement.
{"formula": "CaCuP2O7", "space_group": "P2_1/c", "property": "relaxed structure and ground state", "method": {"name": "revPBE", "program": "dft", "in_general": "The crystal is relaxed with density functional theory in a plane-wave PAW code, using revPBE, a GGA functional, with spin. DFT starts from a learned potential's guess (PET-MAD or PET-OMat) where that lies near the starting structure, and from the starting structure too where the guess goes far. A few collinear magnetic orders are tried wherever a moment survives, and the relaxation keeps the starting symmetry unless such an order lowers it. All this is at 0 K, for perfectly ordered crystals, without zero-point energy, spin–orbit coupling, a Hubbard U or long-range dispersion forces."}, "values": {"volume_Å3_per_atom": 12.84, "density_g_per_cm3": 3.26, "formation_energy_eV_per_atom": -2.028, "band_gap_eV": 0.91, "least_direct_gap_eV": 0.91, "magnetic_order": "antiferromagnetic", "net_spin_moment_μB_per_formula_unit": 0.0, "largest_atomic_spin_moment_μB": 0.65}, "structure": {"cell": {"a": 5.38, "b": 8.234, "c": 13.634, "beta": 110.68}, "sites": [["Ca", "4e", 0.0232, 0.185, 0.2326], ["Cu", "4e", 0.323, 0.641, 0.6102], ["P", "4e", 0.3239, 0.2034, 0.0171], ["P", "4e", 0.4166, 0.0285, 0.669], ["O", "4e", 0.115, 0.1968, 0.9074], ["O", "4e", 0.1887, 0.0424, 0.7114], ["O", "4e", 0.2504, 0.101, 0.0991], ["O", "4e", 0.3167, 0.1067, 0.553], ["O", "4e", 0.3281, 0.6207, 0.7629], ["O", "4e", 0.3851, 0.6678, 0.4743], ["O", "4e", 0.5009, 0.6468, 0.1573]], "relaxed_in": "revPBE", "starting_structure": "a measured one from the Crystallography Open Database", "before_relaxation": {"space_group": "P2_1/c", "cell": {"a": 5.21, "b": 8.057, "c": 13.285, "beta": 111.73}, "sites": [["Ca", "4e", 0.0114, 0.1772, 0.2236], ["Cu", "4e", 0.3122, 0.6406, 0.6102], ["P", "4e", 0.3276, 0.202, 0.016], ["P", "4e", 0.4125, 0.028, 0.6648], ["O", "4e", 0.1157, 0.1867, 0.9033], ["O", "4e", 0.1818, 0.045, 0.7071], ["O", "4e", 0.2519, 0.1021, 0.0995], ["O", "4e", 0.3106, 0.1067, 0.5465], ["O", "4e", 0.3269, 0.6207, 0.7653], ["O", "4e", 0.3735, 0.6662, 0.4715], ["O", "4e", 0.4934, 0.6492, 0.1542]]}}, "measured": ["Measured at an unlisted temperature: a = 5.210 Å, b = 8.057 Å, c = 13.285 Å and β = 111.73° (Riou and Goreaud, Acta Crystallographica C, 1990; COD 1001428). The relaxed volume is 9.1% larger. In the measured cell, the relaxed fractional coordinates put every atom within 0.13 Å of its measured place."], "notes_on_the_results": {"notes": ["Relaxed CaCuP₂O₇: space group P2_1/c, 44 atoms in the primitive cell, 12.84 Å³ per atom, 3.26 g/cm³", "Neighbours: Ca has 8 O at 2.45 to 2.95 Å. Cu has 5 O at 1.99 to 2.33 Å [distorted CuO₅ square pyramid]. P1 and P2 have 4 O at 1.52 to 1.64 Å. O1 has 1 P at 1.52 Å, 1 Cu at 2.33 Å and 1 Ca at 2.46 Å. O2 has 1 P at 1.53 Å and 2 Ca at 2.45 and 2.47 Å. O3 and O6 have 1 P at 1.56 Å, 1 Cu at 2.01 to 2.03 Å (P–O–Cu 116 to 120°) and 1 Ca at 2.62 to 2.90 Å. O4 has 2 P at 1.61 and 1.64 Å (130° apart). O5 has 1 P at 1.56 Å, 1 Cu at 2.08 Å (P–O–Cu 109°) and 2 Ca at 2.49 and 2.95 Å. O7 has 1 P at 1.54 Å, 1 Cu at 1.99 Å (P–O–Cu 137°) and 1 Ca at 2.49 Å. The shortest Ca–Cu distance is 3.60 Å.", "Formation energy: −2.028 eV per atom, from fcc Ca (space group Fm-3m), fcc Cu (space group Fm-3m), black P (space group Cmce; measured enthalpies usually start from red P or else from white P, which lies higher) and O₂ molecules.", "Magnetism: antiferromagnetic, with no net moment. Spins are parallel out to 5.38 Å, and opposed in all of the Cu–Cu pairs at 5.48 Å and in none at 6.98 Å. The spins form (001) layers 2.8 to 3.6 Å apart, two up and two down. The moments within atomic spheres, whose radii are about 0.4 of each atom's shortest bond and so grow with it, are Cu ±0.65, O3 ±0.06, O5 ±0.04, O6 ±0.07, O7 ±0.05 μB.", "This is the lowest state found from 14 collinear starts. On the structure relaxed from parallel spins, rougher runs with fewer k-points give the states these energies in meV per Cu, by the share of Cu–Cu pairs that are opposed: this order (none at 4.37 Å, none at 4.70 Å and all at 5.48 Å), −1.5; all at 4.37 Å, none at 4.70 Å and all at 5.48 Å, −1.1; none at 4.37 Å, none at 4.70 Å and half at 5.48 Å, −0.6; all at 4.37 Å, all at 4.70 Å and all at 5.48 Å, −0.3; parallel, 0. With the full k-points, and relaxed only where that promised a gain, this state lies 1.5 meV per Cu below parallel spins. Relaxing this order promised next to no gain, so its structure is the one to which the parallel start relaxed. The list leaves out further states, from −0.3 up.", "Band gap (revPBE): 0.91 eV, direct, at the zone-boundary point k = (0.5, 0.5, −0.5). Here k is in the reciprocal axes of the conventional cell."]}, "run_times": {"this_calculation": ["The learned potential PET-MAD, first guess at the structure, which DFT may not use (44 atoms): 16 s on 4 vCPUs (Intel Xeon).", "revPBE single point, 21 runs (spin-polarised): from 9 s (44 atoms, 24 k-points) to 84 s (44 atoms, 72 k-points) on 16 vCPUs, summing to 10 min.", "revPBE single point (44 atoms, 24 k-points, light settings): 28 s on 4 vCPUs (Intel Xeon).", "revPBE relaxation (44 atoms, 36 k-points, spin-polarised, 9 steps): 29 s on 16 vCPUs (AMD EPYC).", "revPBE single point with band energies, 2 runs (44 atoms, 72 k-points, spin-polarised): 79 s (bands at 38 k-points) and 4.0 min (bands at 156 k-points) on 16 vCPUs (Intel Xeon).", "Together these used 4.3 vCPU-hours."]}}